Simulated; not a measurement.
{"formula": "ZnSnSbP", "space_group": "Cc", "property": "lattice thermal conductivity", "of": {"temperature_K": 600}, "method": {"name": "the phonons' Boltzmann equation with three-phonon, four-phonon and isotope scattering, and wave-like tunnelling between branches, on forces from r²SCAN+rVV10", "program": "The DFT code, phono3py 4.13 and FourPhonon 1.3, with our own scripts for the force constants", "known_error": "In our test of r²SCAN near 300 K on 44 crystals that are bonded in three dimensions, it lay typically 13% above single crystals' measured values and 50% above polycrystals', and one in ten was off by a factor of 2."}, "notes": ["Sb and P are ordered here on sites with like surroundings, over which a real sample may mix them at random. The conductivity is the ordered model's. Scattering by disorder is left out, so the disordered alloy's may be several times lower, above all where it mixes unlike masses.", "The conductivity is a mean over directions, for the perfect lattice as it is at 0 K, whether or not that survives to this temperature.", "The force constants were fitted to the forces in 178 randomly displaced supercells, with Born charges found by perturbation theory with r²SCAN.", "The strongest bonds set the cubic forces' share, which says little of a loosely held atom.", "The carriers' medians are weighted by the heat that each mode carries, and that of the free path needn't be the product of the other two. These medians follow whichever modes still carry the heat, so more scattering can raise them.", "Branches are counted from the lowest at each wavevector.", "The phonons' mesh has 1,458 wavevectors, and a listed mode's share of the heat is that of all its equivalent wavevectors together. The modes nearest Γ also stand for the longer waves that the mesh misses, so their shares, and those of the lowest frequencies, depend on the mesh. The four-phonon rates are sampled at random, so the lifetime and share of a mode that is scattered mostly that way can be far off.", "Tunnelling between branches is in the conductivity, and is left out of the shares of the heat and of the medians.", "The grains' walls are taken to scatter every phonon. The values by axis within one grain have the bulk crystal's tunnelling.", "Wavevectors q are in the reciprocal axes of the conventional cell. After ≡ comes the shortest equivalent one.", "The values leave out spin–orbit coupling.", "The remaining notes are on the crystal's structure and ground state.", "Without spin–orbit coupling, a narrow gap in r²SCAN+rVV10 of a compound of Sb, Te, Hg or Tl can be too wide as well as too narrow."], "structure": {"cell": {"a": 8.429, "b": 8.431, "c": 7.268, "beta": 125.34}, "sites": [["Zn", "4a", 0, 0.1494, 0], ["Sn", "4a", 0.0378, 0.3886, 0.5008], ["Sb", "4a", 0.1316, 0.1097, 0.7513], ["P", "4a", 0.1564, 0.3652, 0.2499]], "relaxed_in": "r²SCAN+rVV10", "starting_structure": "a calculated one from the Open Quantum Materials Database"}, "values": {"conductivity_W_per_m_K": 5.9, "conductivity_by_axis_W_per_m_K": {"a": 5.9, "b": 5.8, "c": 6.0}, "principal_conductivities_W_per_m_K": [5.8, 5.9, 6.1], "isotopically_pure_conductivity_W_per_m_K": 6.1, "conductivity_in_100_nm_grains_W_per_m_K": 3.2, "conductivity_by_axis_within_one_100_nm_grain_W_per_m_K": {"a": 3.3, "b": 3.2, "c": 3.2}, "frequency_below_which_heat_is_carried_in_100_nm_grains_cm-1": {"50%": 50, "90%": 110}, "percent_of_heat_by_the_lowest_three_branches_in_100_nm_grains": 62, "lattice_thermal_diffusivity_mm2_per_s": 3.9, "isochoric_heat_capacity_MJ_per_m3_K": 1.54, "heat_carriers": {"median_free_path_nm": 87, "median_speed_km_per_s": 2.2, "median_lifetime_ps": 37, "percent_of_heat_capacity_that_carries_half_the_heat": 0.82}, "frequency_below_which_heat_is_carried_cm-1": {"50%": 39, "90%": 82}, "percent_of_heat_by_frequency_cm-1": {"0 to 20": 18, "20 to 40": 33, "40 to 60": 28, "60 to 80": 10, "80 to 100": 3, "100 to 120": 3, "over 120": 4}, "percent_of_heat_by_branch": {"1": 29, "2": 25, "3": 24, "4": 3, "5": 4, "6": 4, "7 to 24": 11}, "modes_that_carry_the_most_heat": [{"branch": 3, "at": "q = (1/9, 1/9, 0)", "equivalent_wavevectors": 4, "frequency_cm-1": 31, "speed_km_per_s": 4.2, "lifetime_ps": 91, "percent_of_heat": 2.4}, {"branch": 3, "at": "q = (0, 1/9, 0)", "equivalent_wavevectors": 2, "frequency_cm-1": 20, "speed_km_per_s": 4.5, "lifetime_ps": 160, "percent_of_heat": 2.2}, {"branch": 3, "at": "q = (0, 0, 1/9)", "equivalent_wavevectors": 2, "frequency_cm-1": 26, "speed_km_per_s": 4.1, "lifetime_ps": 130, "percent_of_heat": 1.9}, {"branch": 3, "at": "q = (1/9, 1/9, −1/9)", "equivalent_wavevectors": 4, "frequency_cm-1": 31, "speed_km_per_s": 4.3, "lifetime_ps": 69, "percent_of_heat": 1.9}, {"branch": 3, "at": "q = (1/9, 0, 0)", "equivalent_wavevectors": 2, "frequency_cm-1": 26, "speed_km_per_s": 4.6, "lifetime_ps": 81, "percent_of_heat": 1.6}, {"branch": 3, "at": "q = (0, 1/9, 1/9)", "equivalent_wavevectors": 4, "frequency_cm-1": 35, "speed_km_per_s": 4.4, "lifetime_ps": 54, "percent_of_heat": 1.5}, {"branch": 1, "at": "q = (1/9, 1/9, 0)", "equivalent_wavevectors": 4, "frequency_cm-1": 16, "speed_km_per_s": 2.6, "lifetime_ps": 150, "percent_of_heat": 1.4}, {"branch": 1, "at": "q = (1/9, 1/9, −1/9)", "equivalent_wavevectors": 4, "frequency_cm-1": 16, "speed_km_per_s": 2.6, "lifetime_ps": 140, "percent_of_heat": 1.4}], "heat_capacity_weighted_anharmonic_linewidth_percent_of_frequency": 1.4, "cubic_forces_at_classical_thermal_displacements_percent_of_harmonic": 25, "four_phonon_percent_of_heat_carrying_phonons_scattering": 22, "tunnelling_percent_of_conductivity": 2}, "ground_state": {"method": "r²SCAN+rVV10", "program": "dft", "energy_above_hull_meV_per_atom": 24, "magnetic_order": "none"}, "notes_on_the_results": {"notes": ["The direction of the lowest principal value lies along b.", "The conductivity would be 34% higher without four-phonon scattering, and 1% lower in the relaxation-time approximation.", "Our own correction for the longest sound waves, which phono3py's mesh samples poorly, gives 12% of the conductivity.", "Tunnelling isn't calculated again for the mean values without four-phonon scattering, with one isotope of each element and in grains, but is held at 0.10 W/(m K).", "By the fitted force constants, the lowest optical mode at Γ is 59 cm⁻¹, moving the atoms mostly along b, with 41% of its kinetic energy on Sb, 32% on Sn and 24% on Zn; and the lowest mode of the waves that double the cell, at the zone-boundary point q = (1, 0, 0) ≡ (0, 1, 0), is 45 cm⁻¹, with 44% of its kinetic energy on Sb, 40% on Sn and 11% on Zn.", "A separate calculation of its harmonic spectrum, by frozen waves, found no imaginary mode at its own wavevectors."]}, "run_times": {"this_property": ["Drawing of randomly displaced supercells: 1 s on 4 vCPUs (Intel Xeon).", "r²SCAN+rVV10 single point, 110 runs: from 6 s (32 atoms, 9 k-points) to 34 s (40 atoms, 9 k-points) on 16 vCPUs, summing to 18 min.", "r²SCAN+rVV10 single point, 72 runs: from 10 s (24 atoms, 9 k-points) to 74 s (24 atoms, 12 k-points) on 4 vCPUs, summing to 31 min.", "r²SCAN DFPT permittivity and Born charges with their ground state (8 atoms, 200 k-points, further k-points of its own for the field's response): 2.3 min on 16 vCPUs (AMD EPYC).", "phono3py and FourPhonon, phonon Boltzmann transport with three-phonon scattering and randomly sampled four-phonon processes, after a fit of force constants to given forces (8 atoms, 1,458 three-phonon q-points): 5.2 min on 16 vCPUs (AMD EPYC).", "Together these used 8.8 vCPU-hours."]}}